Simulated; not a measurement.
{"case": "P in place of Si at the interface of CaF₂ on Si(111)", "method": "The results below are calculated by density functional theory, and not measured. Each follows the name of its functional. The learned potential PET-MAD relaxed 121 starting structures. From its lowest and displacements of the best, r²SCAN in our DFT code (PAW, 500 eV, Gaussian smearing of 0.1 eV) relaxed 13 to 0.02 eV/Å on a shifted 3×3 k-mesh, and gave the listed sites' values on 6×6. The slab has a dipole correction. Its two ends are held, at the distance that PET-MAD's relaxation or else the clean cell gave, unless r²SCAN's stress across it was over 0.3 GPa and so reset that. HSE06, also in our DFT code, ran on the whole cell at r²SCAN's structures. Its value is its difference from r²SCAN on 3×3, added to r²SCAN's. Taking that on 2×2 instead moves the energies and shifts that are given by up to 0.08 eV. Band edges are the bulk crystal's in the same functional, placed in the cell by the potential at its atoms. For the lower density, only each region's lowest site, and any undistorted rival of a distorted one, were relaxed again by r²SCAN in a wider cell, with spin where they had it and values on 3×3. The meshes leave a change of under about 0.03 eV between the densities unresolved. A site has spin only where a moment is given. Nothing has spin–orbit coupling.", "check_against_measurements": "This method failed its check against measurements: at Si/SiO₂, r²SCAN missed six segregation energies from silicon's interior by 0.46 eV (root mean square), binding all five donors and acceptors 0.4 to 0.5 eV too weakly, and HSE06 did no better. Four energies that involve the oxide's interior put the dopant 2.5 to 4.6 eV too high there, and five potential steps missed measured changes in the band offset, mostly at unknown densities of dopant, by 1.06 eV, against 0.64 eV for guessing no change. No measurement tested the offsets themselves, which site is lowest, or any interface but SiO₂ on Si and on SiC.", "numerical_checks": "In 13 cases at insulators, r²SCAN single points in VASP came within 0.06 eV of our DFT code's for one segregation energy each and any shift, and a finer k-mesh moved those by up to 0.03 eV. A longer search found one lower site for that energy, of N by 0.18 eV, and a form of Se in Si that only a dense sheet can take.", "limits": "This is one ordered interface at 0 K, with one dopant atom in each cell. It has no steps, dislocations, vacancies, clusters or second phases, which can dominate a real sample, and nothing tests whether so much of the dopant would dissolve.", "interface": "Calculated figures here are r²SCAN's, unless another method is named. The slab has 30 Å of Si(111), at r²SCAN's lattice constant (a = 5.444 Å), under 14 Å of CaF₂. The CaF₂ is stretched by 0.1% in the plane. It is a (111) film of the fluorite structure, turned by 180° against the silicon (type B). Its first trilayer lacks its lower F, so Ca meets Si, over the atoms of the second Si plane (T4 sites). That was the lowest in r²SCAN of six such stackings, by 0.03 eV for each Ca at the interface. The film ends in F, and hydrogen closes the silicon's back. It was relaxed in r²SCAN with its top free, and its outer atoms at both ends are held from then on. Two dozen coolings of 3 ps with the learned potential PET-MAD, which began at 700 to 1900 K, reached no lower structure.", "definitions": "The segregation energy is that of the cell with P on the lowest site found at the interface, less that with it on the lowest found in one side's interior, both in place of Si. It is negative where the dopant prefers the interface, which reaches from about 4.5 Å under the boundary to 2.7 Å over it. The boundary is the height at which Si, below, meets CaF₂. The energies in sites count from that lowest site at the interface. Every cell is neutral and has one dopant, so in an interior too the dopants form a sheet. Its carriers can pass to the other side, 1 to 2 nm away, so that reference isn't a bulk crystal's at a set Fermi level. The shift, or potential step, is the rise that the dopant gives to the bands of CaF₂ against those of Si, from the electrostatic potential at each side's deep atoms. An offset is the edge of CaF₂ less that of Si. P was also tried as an interstitial, with DFT only where the potential put that near the lowest. Sites that replace different atoms are compared at the chemical potentials that the crystals Si and CaF₂ set. It wasn't tried in place of Ca or F, where it may lie lower.", "warnings": ["Some of these results are doubtful; see the notes after them."], "dopant_density_in_1e14_per_cm2": 1.95, "segregation_energy_eV": {"from the interior of Si": {"r2SCAN": -0.33, "HSE06": -0.31}}, "potential_step_eV": {"r2SCAN": -0.31, "HSE06": -0.33}, "lowest_site_at_the_interface": {"relaxed_in": "r2SCAN", "place": "the first atomic layer of Si", "sort": "in place of Si", "height_over_the_boundary_A": -1.2, "neighbours": "3 Si at 2.39 to 2.42 Å and 3 Ca at 3.14 to 3.17 Å", "replaces_atom": 1}, "band_offsets_eV": {"r2SCAN": {"clean": {"valence": -6.19, "conduction": 1.06}}, "HSE06": {"clean": {"valence": -7.03, "conduction": 1.26}}}, "at_a_lower_density_in_r2SCAN": {"dopant_density_in_1e14_per_cm2": 0.49, "segregation_energy_eV": {"from the interior of Si": -0.32}, "potential_step_eV": -0.24, "neighbours_at_the_interface": "3 Si at 2.38 Å and 3 Ca at 3.18 to 3.19 Å"}, "sites": [{"relaxed_in": "r2SCAN", "place": "the interior of Si", "sort": "in place of Si", "height_over_the_boundary_A": -13.8, "neighbours": "4 Si at 2.33 to 2.38 Å", "replaces_atom": 33, "counts_as_the_interface": false, "energy_eV": {"r2SCAN": 0.33, "HSE06": 0.31}}, {"relaxed_in": "r2SCAN", "place": "the sixth atomic layer of Si", "sort": "in place of Si", "height_over_the_boundary_A": -8.3, "neighbours": "4 Si at 2.33 to 2.38 Å", "replaces_atom": 21, "counts_as_the_interface": false, "energy_eV": {"r2SCAN": 0.32}}, {"relaxed_in": "r2SCAN", "place": "the third atomic layer of Si", "sort": "in place of Si", "height_over_the_boundary_A": -4.4, "neighbours": "4 Si at 2.34 to 2.37 Å", "replaces_atom": 9, "counts_as_the_interface": true, "energy_eV": {"r2SCAN": 0.36}, "potential_step_eV": {"r2SCAN": -0.26}}, {"relaxed_in": "r2SCAN", "place": "the second atomic layer of Si", "sort": "in place of Si", "height_over_the_boundary_A": -2.0, "neighbours": "4 Si at 2.33 to 2.43 Å and 1 Ca at 3.10 Å", "replaces_atom": 5, "counts_as_the_interface": true, "energy_eV": {"r2SCAN": 0.43}, "potential_step_eV": {"r2SCAN": -0.17}}, {"relaxed_in": "r2SCAN", "place": "the first atomic layer of Si", "sort": "in place of Si", "height_over_the_boundary_A": -1.2, "neighbours": "3 Si at 2.39 to 2.42 Å and 3 Ca at 3.14 to 3.17 Å", "replaces_atom": 1, "counts_as_the_interface": true, "energy_eV": {"r2SCAN": 0.0, "HSE06": 0.0}, "potential_step_eV": {"r2SCAN": -0.31, "HSE06": -0.33}}], "change_in_an_electrons_potential_energy": {"about": "In r²SCAN, with the dopant on that lowest site: the median over the other atoms in slices of 4 Å, against the deep atoms of Si.", "height_over_the_boundary_A": [-30, -27, -22, -17, -14, -10, -6, -2, 2, 6, 10, 14], "eV": [0.0, 0.01, 0.0, -0.01, -0.03, -0.07, -0.19, -0.32, -0.32, -0.31, -0.3, -0.3]}, "structures": {"about": "Cartesian positions in Å, both relaxed in r²SCAN. The doped one has the lowest site at the interface, and began from PET-MAD's relaxed structure. Atoms count from 1.", "cell": [[7.6995, 0.0, 0.0], [-3.8497, 6.668, 0.0], [0.0, 0.0, 59.1857]], "boundary_z": 38.24, "held_atoms": [73, 74, 75, 76, 77, 78, 79, 80, 81, 82, 83, 84, 129, 130, 131, 132, 133, 134, 135, 136, 137, 138, 139, 140], "clean": ["Si 3.850 6.663 37.141", "Si 1.926 3.330 37.141", "Si 5.776 3.329 37.141", "Si 0.001 6.664 37.141", "Si 0.001 4.441 36.246", "Si 3.851 4.441 36.246", "Si 5.775 1.107 36.246", "Si 1.925 1.107 36.247", "Si -0.001 4.440 33.898", "Si 3.849 4.440 33.898", "Si 5.774 1.106 33.898", "Si 1.924 1.106 33.898", "Si 3.849 2.218 33.118", "Si 1.924 5.552 33.118", "Si -1.926 5.552 33.118", "Si -0.001 2.218 33.118", "Si 3.847 2.218 30.761", "Si 1.923 5.552 30.760", "Si -1.927 5.552 30.760", "Si -0.002 2.218 30.761", "Si 3.848 6.663 29.975", "Si 1.923 3.329 29.975", "Si 5.772 3.329 29.975", "Si -0.002 6.663 29.975", "Si 3.847 6.663 27.618", "Si 1.923 3.329 27.618", "Si 5.772 3.329 27.618", "Si -0.002 6.663 27.618", "Si -0.002 4.440 26.833", "Si 3.848 4.440 26.833", "Si 5.772 1.106 26.833", "Si 1.922 1.106 26.833", "Si -0.003 4.441 24.476", "Si 3.847 4.441 24.476", "Si 5.772 1.107 24.476", "Si 1.922 1.107 24.476", "Si 3.847 2.218 23.690", "Si 1.922 5.552 23.690", "Si -1.927 5.552 23.690", "Si -0.002 2.218 23.690", "Si 3.847 2.219 21.333", "Si 1.922 5.553 21.334", "Si -1.927 5.552 21.333", "Si -0.002 2.219 21.333", "Si 3.847 6.664 20.548", "Si 1.922 3.330 20.548", "Si 5.772 3.330 20.548", "Si -0.002 6.664 20.548", "Si 3.848 6.664 18.191", "Si 1.923 3.330 18.191", "Si 5.773 3.330 18.191", "Si -0.002 6.665 18.191", "Si -0.002 4.442 17.406", "Si 3.848 4.442 17.406", "Si 5.773 1.108 17.406", "Si 1.923 1.108 17.406", "Si -0.002 4.443 15.049", "Si 3.848 4.443 15.049", "Si 5.773 1.109 15.049", "Si 1.923 1.109 15.049", "Si 3.848 2.220 14.264", "Si 1.924 5.554 14.264", "Si -1.926 5.554 14.264", "Si -0.001 2.220 14.264", "Si 3.849 2.221 11.908", "Si 1.924 5.555 11.908", "Si -1.926 5.555 11.908", "Si -0.001 2.221 11.908", "Si 3.849 6.666 11.122", "Si 1.924 3.332 11.122", "Si 5.774 3.332 11.122", "Si -0.001 6.666 11.122", "Si 0.000 0.000 8.771", "Si 1.925 3.334 8.771", "Si -1.925 3.334 8.771", "Si 3.850 0.000 8.771", "Si 0.000 4.445 7.985", "Si 3.850 4.445 7.985", "Si 5.775 1.111 7.985", "Si 1.925 1.111 7.985", "H 0.000 4.445 6.500", "H 3.850 4.445 6.500", "H 5.775 1.111 6.500", "H 1.925 1.111 6.500", "Ca 3.853 4.442 39.338", "Ca 1.927 1.108 39.338", "Ca 5.777 1.108 39.338", "Ca 0.003 4.442 39.338", "F 3.852 2.219 40.123", "F -1.922 5.554 40.122", "F 1.926 5.554 40.123", "F 0.003 2.220 40.122", "F 3.853 4.444 41.698", "F 1.928 1.109 41.700", "F 5.778 1.110 41.699", "F 0.003 4.443 41.700", "Ca 3.853 2.221 42.485", "Ca -1.921 5.555 42.484", "Ca 1.929 5.555 42.485", "Ca 0.004 2.221 42.484", "F -3.847 6.666 43.268", "F 1.929 3.333 43.268", "F -1.922 3.333 43.268", "F 0.004 6.667 43.268", "F 3.853 2.222 44.838", "F -1.921 5.556 44.838", "F 1.928 5.556 44.838", "F 0.004 2.222 44.837", "Ca -3.846 6.667 45.621", "Ca 1.928 3.333 45.622", "Ca -1.922 3.333 45.621", "Ca 0.003 6.667 45.622", "F 3.853 4.445 46.404", "F 1.928 1.111 46.404", "F 5.778 1.111 46.404", "F 0.003 4.444 46.404", "F -3.848 6.668 47.976", "F 1.927 3.334 47.976", "F -1.923 3.334 47.976", "F 0.002 6.668 47.975", "Ca 3.852 4.445 48.759", "Ca 1.927 1.111 48.760", "Ca 5.777 1.111 48.759", "Ca 0.002 4.445 48.759", "F 3.851 2.223 49.549", "F -1.923 5.557 49.549", "F 1.926 5.557 49.549", "F 0.002 2.223 49.548", "F 3.850 4.446 51.096", "F 1.925 1.112 51.096", "F 5.775 1.113 51.096", "F 0.000 4.445 51.096", "Ca 3.850 2.224 51.884", "Ca -1.925 5.558 51.884", "Ca 1.925 5.557 51.884", "Ca 0.000 2.224 51.884", "F 0.000 0.001 52.679", "F 1.925 3.335 52.679", "F -1.925 3.335 52.680", "F 3.850 0.001 52.679"], "doped": ["P 3.881 6.651 37.111", "Si 1.925 3.335 37.186", "Si 5.788 3.331 37.173", "Si 0.012 6.661 37.173", "Si 0.004 4.445 36.269", "Si 3.836 4.412 36.274", "Si 5.769 1.116 36.261", "Si 1.949 1.143 36.275", "Si 0.004 4.444 33.924", "Si 3.852 4.452 33.927", "Si 5.793 1.102 33.919", "Si 1.921 1.108 33.928", "Si 3.854 2.221 33.177", "Si 1.926 5.552 33.142", "Si -1.922 5.557 33.149", "Si 0.006 2.226 33.142", "Si 3.850 2.223 30.806", "Si 1.925 5.557 30.786", "Si -1.926 5.559 30.792", "Si 0.001 2.224 30.786", "Si 3.848 6.670 30.005", "Si 1.927 3.333 30.009", "Si 5.771 3.335 30.011", "Si -0.002 6.672 30.011", "Si 3.848 6.670 27.647", "Si 1.925 3.334 27.651", "Si 5.771 3.335 27.652", "Si -0.003 6.671 27.652", "Si -0.003 4.447 26.869", "Si 3.847 4.447 26.864", "Si 5.771 1.114 26.865", "Si 1.922 1.113 26.864", "Si -0.004 4.448 24.509", "Si 3.846 4.448 24.506", "Si 5.770 1.114 24.507", "Si 1.921 1.114 24.506", "Si 3.845 2.225 23.720", "Si 1.920 5.559 23.721", "Si -1.929 5.559 23.721", "Si -0.005 2.226 23.721", "Si 3.845 2.225 21.362", "Si 1.920 5.559 21.363", "Si -1.929 5.559 21.362", "Si -0.005 2.225 21.363", "Si 3.845 6.671 20.576", "Si 1.920 3.337 20.576", "Si 5.769 3.337 20.576", "Si -0.005 6.671 20.576", "Si 3.845 6.670 18.217", "Si 1.920 3.336 18.217", "Si 5.770 3.336 18.217", "Si -0.005 6.670 18.217", "Si -0.005 4.448 17.430", "Si 3.845 4.448 17.430", "Si 5.770 1.114 17.430", "Si 1.920 1.114 17.430", "Si -0.004 4.447 15.071", "Si 3.846 4.447 15.072", "Si 5.771 1.113 15.072", "Si 1.921 1.113 15.072", "Si 3.846 2.225 14.285", "Si 1.921 5.559 14.285", "Si -1.929 5.559 14.285", "Si -0.004 2.225 14.285", "Si 3.847 2.224 11.927", "Si 1.922 5.558 11.927", "Si -1.927 5.558 11.926", "Si -0.002 2.224 11.926", "Si 3.847 6.669 11.139", "Si 1.922 3.335 11.139", "Si 5.772 3.335 11.139", "Si -0.003 6.669 11.139", "Si 0.000 0.000 8.786", "Si 1.925 3.334 8.786", "Si -1.925 3.334 8.786", "Si 3.850 0.000 8.786", "Si 0.000 4.445 8.000", "Si 3.850 4.445 8.000", "Si 5.775 1.111 8.000", "Si 1.925 1.111 8.000", "H 0.000 4.445 6.515", "H 3.850 4.445 6.515", "H 5.775 1.111 6.515", "H 1.925 1.111 6.515", "Ca 3.852 4.428 39.322", "Ca 1.944 1.121 39.323", "Ca 5.770 1.116 39.330", "Ca 0.005 4.444 39.334", "F 3.865 2.215 40.138", "F -1.944 5.570 40.109", "F 1.971 5.578 40.107", "F 0.009 2.178 40.108", "F 3.855 4.440 41.699", "F 1.935 1.112 41.699", "F 5.782 1.110 41.701", "F 0.012 4.442 41.675", "Ca 3.858 2.221 42.487", "Ca -1.919 5.556 42.477", "Ca 1.937 5.556 42.479", "Ca 0.009 2.217 42.479", "F -3.841 6.666 43.265", "F 1.927 3.335 43.267", "F -1.911 3.336 43.264", "F 0.007 6.659 43.265", "F 3.856 2.222 44.836", "F -1.920 5.556 44.835", "F 1.932 5.557 44.835", "F 0.006 2.220 44.835", "Ca -3.844 6.667 45.620", "Ca 1.929 3.334 45.620", "Ca -1.919 3.334 45.619", "Ca 0.005 6.666 45.619", "F 3.855 4.444 46.404", "F 1.930 1.111 46.404", "F 5.779 1.111 46.404", "F 0.005 4.445 46.403", "F -3.847 6.668 47.975", "F 1.928 3.335 47.975", "F -1.921 3.334 47.975", "F 0.003 6.667 47.975", "Ca 3.852 4.446 48.759", "Ca 1.928 1.112 48.759", "Ca 5.777 1.112 48.759", "Ca 0.002 4.446 48.759", "F 3.852 2.223 49.548", "F -1.923 5.557 49.549", "F 1.927 5.557 49.549", "F 0.002 2.223 49.548", "F 3.850 4.446 51.096", "F 1.925 1.112 51.096", "F 5.775 1.113 51.096", "F 0.000 4.445 51.096", "Ca 3.850 2.224 51.884", "Ca -1.925 5.558 51.884", "Ca 1.925 5.557 51.884", "Ca 0.000 2.224 51.884", "F 0.000 0.001 52.679", "F 1.925 3.335 52.679", "F -1.925 3.335 52.680", "F 3.850 0.001 52.679"]}, "notes_on_the_results": {"warnings": ["The doped cell has a partly filled band. So its step includes the band bending in Si by any carriers that balance the dopant's charge, and isn't a change in the band offset."]}, "run_times": ["r²SCAN relaxation in our DFT code, 14 runs (140 atoms): 119 to 642 s each on 16 vCPUs (AMD EPYC).", "search of the dopant's sites with the learned potential PET-MAD (140 atoms): 457 s on 16 vCPUs (AMD EPYC).", "r²SCAN single point in our DFT code, 17 runs (140 atoms): 39 to 438 s each on 16 vCPUs (AMD EPYC).", "HSE06 single point in our DFT code, 3 runs (140 atoms): 144 to 147 s each on 32 vCPUs (AMD EPYC).", "HSE06 single point in our DFT code, 3 runs (140 atoms): 100 to 140 s each on 16 vCPUs (AMD EPYC).", "r²SCAN relaxation in our DFT code, 3 runs (560 atoms): 264 to 655 s each on 60 vCPUs (AMD EPYC, Intel Xeon).", "r²SCAN single point in our DFT code, 3 runs (560 atoms): 690 to 695 s each on 60 vCPUs (AMD EPYC, Intel Xeon).", "r²SCAN band edges of a bulk crystal in our DFT code, 4 runs (2 to 3 atoms): 4 to 8 s each on 16 vCPUs (AMD EPYC).", "HSE06 band edges of a bulk crystal in our DFT code, 2 runs (2 to 3 atoms): 6 to 12 s each on 16 vCPUs (AMD EPYC)."]}